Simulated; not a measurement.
{"formula": "SrCeAg2Br8", "space_group": "P-1", "property": "relaxed structure and formation energy", "method": {"name": "r²SCAN+rVV10", "program": "dft", "known_error": "On compounds with a large volume per atom in our tests, it missed measured formation enthalpies by 0.06 eV per atom and volumes by 1.7% on average. Its competing phases and elements may have used any of our builds. Put on one zero, their energies agreed within 0.13 meV per atom in nine of ten, but about one magnetic run in fifty ended in another state."}, "notes": ["The hull is built from a list of measured and predicted phases of these elements, in the same method. Most of those were relaxed by a learned potential and then loosely by DFT, which in a few left the potential's cell as it was.", "In our tests the cohesive energies of 22 transition metals missed by 0.4 eV per atom on average, and a compound carries its elements' errors in proportion.", "A label such as Br1 counts that element's sites, in the structure's order.", "Our list of phases has no other structure of this formula, so none was compared.", "r²SCAN leaves the 4f electron of trivalent Ce at the Fermi level, which can make an insulator a metal. A partly filled 4f shell has several states in r²SCAN, and a calculation can end in one that is up to 0.1 eV per atom above the lowest.", "r²SCAN+rVV10 puts Cu's and Ag's filled d levels too high, so such a compound's gap is typically 1 to 2 eV too narrow, and can close."], "caution": "Some of these results are doubtful; see the notes after them.", "values": {"formation_energy_eV_per_atom": -1.435, "energy_above_hull_meV_per_atom": 55, "cohesive_energy_eV_per_atom": 3.48, "band_gap_eV": 0.42, "gap_is_direct": true, "least_direct_gap_eV": 0.42, "density_g_per_cm3": 4.71, "volume_Å3_per_atom": 31.81, "magnetic_order": "none", "dimensions_of_bonding": 3, "is_polar": false, "nearest_neighbours_Å": {"Ag–Br": 2.59, "Ce–Br": 2.76, "Sr–Br": 3.0}, "neighbours": {"Ag": "4 Br at 2.59 to 2.89 Å [AgBr₄, with angles of 92 to 154°]", "Sr": "6 Br (2 at 3.00, 2 at 3.07 and 2 at 3.12 Å) [SrBr₆ octahedron, angles 77 to 103°]", "Ce": "6 Br (2 at 2.76, 2 at 2.78 and 2 at 2.86 Å) [CeBr₆ octahedron, angles 86 to 94°]", "Br1": "1 Ce at 2.86 Å, 1 Ag at 2.89 Å and 1 Sr at 3.12 Å", "Br2": "1 Ce at 2.78 Å and 1 Sr at 3.07 Å", "Br3": "1 Ag at 2.59 Å and 1 Ce at 2.76 Å", "Br4": "2 Ag at 2.60 and 2.84 Å and 1 Sr at 3.00 Å"}, "shortest_distances_of_other_pairs_Å": {"Ag–Ag": 3.67}, "lowest_mixture_of_other_formulas": [{"formula": "Ag3Br4", "space_group": "C2/m", "share_of_atoms": 0.389, "formation_energy_eV_per_atom": -0.397, "structure_is_by_analogy": true}, {"formula": "SrBr2", "space_group": "P4/n", "share_of_atoms": 0.25, "formation_energy_eV_per_atom": -2.424, "structure_is_from": "the Materials Project"}, {"formula": "CeBr3", "space_group": "P6_3/m", "share_of_atoms": 0.222, "formation_energy_eV_per_atom": -2.185, "structure_is_from": "the Materials Project"}, {"formula": "CeBr4", "space_group": "I4_1/a", "share_of_atoms": 0.139, "formation_energy_eV_per_atom": -1.754, "structure_is_by_analogy": true}], "energy_above_that_mixture_meV_per_atom": 55}, "structure": {"cell": {"a": 6.736, "b": 6.874, "c": 8.922, "alpha": 109.04, "beta": 89.92, "gamma": 101.57}, "sites": [["Ag", "2i", 0.5105, 0.7093, 0.192], ["Sr", "1a", 0, 0, 0], ["Ce", "1b", 0, 0, 0.5], ["Br", "2i", 0.0848, 0.7251, 0.201], ["Br", "2i", 0.1272, 0.7671, 0.6705], ["Br", "2i", 0.3848, 0.2418, 0.5167], ["Br", "2i", 0.4227, 0.262, 0.0875]], "relaxed_in": "r²SCAN+rVV10", "before_relaxation": {"source": "a calculated one from the Alexandria database", "space_group": "P-1", "cell": {"a": 7.041, "b": 7.378, "c": 9.04, "alpha": 106.14, "beta": 90.04, "gamma": 101.54}, "sites": [["Ag", "2i", 0.4741, 0.6578, 0.1852], ["Sr", "1a", 0, 0, 0], ["Ce", "1b", 0, 0, 0.5], ["Br", "2i", 0.1042, 0.7589, 0.217], ["Br", "2i", 0.1243, 0.7879, 0.6801], ["Br", "2i", 0.3653, 0.2399, 0.5314], ["Br", "2i", 0.4006, 0.2585, 0.0724]]}}, "notes_on_the_results": {"notes": ["DFT reaches this structure both by itself and after a learned potential has taken the relaxation's first steps. No distortion of lower symmetry was looked for, except any that an order of spins or orbitals brings, so the crystal may be unstable against one.", "With a gap as narrow as this crystal's, r²SCAN+rVV10 can put the wrong valley lowest, as it does in Ge.", "Through its 4 Br, Ag shares an edge with 1 Ag, and corners with 3 Sr and 2 Ce. Through its 6 Br, Sr shares edges with 2 Ce, and corners with 6 Ag. Through its 6 Br, Ce shares edges with 2 Sr, and corners with 4 Ag.", "The formation energy is relative to fcc Ag, fcc Sr (ferromagnetic in r²SCAN+rVV10, unlike the real metal; the moments lower that metal by about 8 meV per Sr atom), fcc Ce and solid Br₂.", "No lower state came from starting with parallel or opposed spins.", "The band gap is direct, at the zone-boundary point k = (0.5, −0.5, 0.5). The conduction bands are as low at the zone-boundary point k = (0, 0.5, 0), to within 0.01 eV. Here k is in the reciprocal axes of the conventional cell.", "Its Ce comes out tetravalent, with no moment, which is doubtful in a compound without N, O, F or Cl: in our tests Ce was trivalent in all 30 such compounds that had a gap and a measured structure, though most of their formulas ask for that. So the real crystal, if it exists, may have moments on Ce, and then a narrower gap or none, whatever the method's usual error."]}, "run_times": {"relaxation_and_ground_state": ["The learned potential PET-MAD, first guess at the structure, which DFT may not use (12 atoms): 10 s on 4 vCPUs (AMD EPYC).", "r²SCAN+rVV10 single point, 6 runs (12 atoms): from 8 s (24 k-points, spin-polarised) to 20 s (40 k-points, spin-polarised, light settings) on 16 vCPUs, summing to 74 s.", "r²SCAN+rVV10 single point (12 atoms, 40 k-points, light settings): 28 s on 4 vCPUs (Intel Xeon).", "r²SCAN+rVV10 relaxation, 3 runs (12 atoms): from 6 s (24 k-points, 2 steps) to 24 s (48 k-points, 9 steps) on 16 vCPUs (Intel Xeon), summing to 44 s.", "r²SCAN+rVV10 single point with band energies, 2 runs (12 atoms, 72 k-points): 10 s (bands at 47 k-points) and 26 s (bands at 196 k-points) on 16 vCPUs.", "Together these used 44 vCPU-minutes."]}}